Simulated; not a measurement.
{"formula": "Ba2Zn4InGe3", "space_group": "P-4m2", "property": "orbital make-up of the electronic states", "method": {"name": "r²SCAN, with Löwdin's projections of the states", "program": "our DFT code", "known_error": "In our tests on 61 crystals, our DFT code and VASP agreed within 0.05 eV on a centre and 1 point on a share nine times in ten, but another choice of orbitals often changes a share by 10 to 60% of itself, and typically moves a centre by 0.1 eV, or by 0.3 for an early metal's d and 0.7 for a metal's p."}, "notes": ["Our DFT code projects the states on free atoms' orbitals, made orthogonal by Löwdin's method, and our own script averages over energy, so counts and shares are approximate.", "A shell's centre is the mean energy of the middle 80% of its filled states, over all its element's atoms, and its marks are the means around their 10% and 90% points. Its count includes its share of the bonds, so a formally empty shell has one too.", "In our tests against measurement (in arXiv:1505.05245 and arXiv:2007.11150), r²SCAN put the d states of Zn and Cd 1.6 to 3.2 eV too high.", "Energies are from the Fermi level, and states are counted down to −17 eV. A shell may have gaps between its marks, so its centre is a mean and needn't be a level. Weight in a distant band can pull a mark far out, and the centre too.", "Densities of states are of both spins, and are converged to about 5%, except beside narrow peaks and in dips. Those at the Fermi level are averaged over about 0.1 eV, so beside a steep edge they take in its tail.", "The rest of the states lies in shells that aren't named, such as most elements' outer s, or in no orbital, as between the atoms. Most metals' empty p shells aren't projected on, so their neighbours' counts and shares take in part of that weight.", "The empty d shell of Ba is projected on for the shares, and not for the counts.", "The d shell of Ba is wide enough to take in part of the neighbours' states, so its weight at the Fermi level can be too high.", "These states are calculated without spin–orbit coupling, which would split Ba 5p and In 5p."], "values": {"filled_shells": {"Ba 5p": {"electrons_per_atom": 6.0, "centre_eV": -13.53, "lower_mark_eV": -13.7, "upper_mark_eV": -12.5}, "Zn 3d": {"electrons_per_atom": 10.0, "centre_eV": -7.48, "lower_mark_eV": -7.7, "upper_mark_eV": -7.2}, "In 5s": {"electrons_per_atom": 1.5, "centre_eV": -5.31, "lower_mark_eV": -8.8, "upper_mark_eV": -1.6}, "In 5p": {"electrons_per_atom": 2.7, "centre_eV": -2.8, "lower_mark_eV": -9.0, "upper_mark_eV": -0.5}, "Ge 4s": {"electrons_per_atom": 1.7, "centre_eV": -8.32, "lower_mark_eV": -9.8, "upper_mark_eV": -3.7}, "Ge 4p": {"electrons_per_atom": 3.9, "centre_eV": -2.45, "lower_mark_eV": -6.0, "upper_mark_eV": -0.7}}, "states_at_the_fermi_level_per_eV_per_atom": 0.24, "mean_states_per_eV_per_atom_in_ranges_from_the_fermi_level": {"−1.5 to 0 eV": 0.42, "−0.3 to 0 eV": 0.27, "0 to 0.3 eV": 0.27, "0 to 1.5 eV": 0.23}, "shares_at_the_fermi_level_percent": {"Ge 4p": 40, "Ba 5d": 22, "In 5p": 16, "Ge 4s": 3, "In 5s": 3, "Zn 3d": 2, "the rest": 14}, "states_at_the_fermi_level_per_eV_per_atom_of_its_element": {"Ba 5d": 0.26, "Zn 3d": 0.01, "In 5s": 0.069, "In 5p": 0.37, "Ge 4s": 0.024, "Ge 4p": 0.32}}, "structure": {"cell": {"a": 4.519, "c": 10.968}, "sites": [["Ba", "2g", 0, 0.5, 0.2377], ["Zn", "1a", 0, 0, 0], ["Zn", "1b", 0.5, 0.5, 0], ["Zn", "2g", 0, 0.5, 0.6409], ["In", "1c", 0.5, 0.5, 0.5], ["Ge", "1d", 0, 0, 0.5], ["Ge", "2g", 0, 0.5, 0.8746]], "relaxed_in": "r²SCAN", "starting_structure": "a calculated one from the Alexandria database"}, "ground_state": {"method": "r²SCAN", "program": "our DFT code", "energy_above_hull_meV_per_atom": 11, "magnetic_order": "none"}, "notes_on_the_results": {"notes": ["Within 1.5 eV of the Fermi level the density of states, per eV and atom and averaged over about 0.1 eV, is highest (0.61) at the lower end of that range. Within 1.5 eV of the Fermi level it is lowest (0.060) at +0.50 eV."]}, "run_times": {"this_property": ["Our DFT code, r²SCAN single point with density of states, 2 runs (10 atoms, 256 k-points, 1,350-point k-mesh for the density of states): 31 to 44 s each on 16 vCPUs (AMD EPYC).", "Of these, the runs added for the analysis of the shells (methods run: r²SCAN) used 8.3 vCPU-minutes.", "Of these, the runs added for the analysis of the Fermi level (methods run: r²SCAN) used 12 vCPU-minutes.", "A calculation may also rest on runs that weren't added for it."]}}